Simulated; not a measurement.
{"formula": "Sr3GeO", "space_group": "Pnma", "property": "core-level binding energy in X-ray photoemission", "of": {"line": "O 1s"}, "method": {"name": "HSE06 without the valence electrons' spin–orbit coupling, with a core electron taken out of one atom in a supercell of 40 atoms, and the valence electrons relaxed (ΔSCF)", "program": "dft", "known_error": "In our tests without moments, this calculation in HSE06 missed 25 measured lines of B to Ti by 0.45 eV on average, mostly on the low side."}, "notes": ["The hole leaves the supercell charged. The DFT code adds 0.18 eV for its periodic images, with the electrons' permittivity of 11.4 to 11.5 that it gives in r²SCAN.", "Counted from the valence band's top, an energy tells as much of that top as of the atom's charge, and a spectrum that is counted from the Fermi level would lie higher.", "The energies are the calculation's own, with no measured line to set their scale. In the supercell, the DFT code's search for a lower state of the electrons was off. Satellites, vibrations and surfaces are left out."], "caution": "The crystal's structure or ground state is in some doubt; see the notes after the results.", "structure": {"cell": {"a": 7.109, "b": 10.06, "c": 7.109}, "sites": [["Sr", "4c", 0.0073, 0.25, 0.0575], ["Sr", "8d", 0.2234, 0.0298, 0.7231], ["Ge", "4c", 0.4804, 0.25, -0.0045], ["O", "4a", 0, 0, 0]], "relaxed_in": "r²SCAN+rVV10", "starting_structure": "a measured one from the Crystallography Open Database"}, "values": {"binding_energy_from_the_valence_band_top_eV": 529.04, "counted_from": "the valence band's top"}, "ground_state": {"method": "r²SCAN+rVV10", "program": "dft", "energy_above_hull_meV_per_atom": 0, "magnetic_order": "none"}, "notes_on_the_results": {"notes": ["The same calculation in plain r²SCAN gives 529.94 eV. Part of that difference is the core's own, and alike in all of the element's crystals.", "The remaining notes are on the crystal's structure and ground state.", "At its size, the gap in r²SCAN+rVV10 is typically 20 to 40% too narrow, by our tests, and can be under half the real one."]}, "run_times": {"this_property": ["HSE06 single point (20 atoms, 16 k-points): 28 s on 16 vCPUs (AMD EPYC).", "r²SCAN DFPT permittivity and Born charges with their ground state (20 atoms, 72 k-points, 392-point k-mesh for the density and further k-points of its own for the field's response): 4.2 min on 16 vCPUs (AMD EPYC).", "pydefect, image-charge correction: 1 s on 4 vCPUs (AMD EPYC).", "HSE06 ΔSCF core-level binding energy from a ground state and a spin-polarised core-hole run (40 atoms, 8 k-points): 28 min on 32 vCPUs (AMD EPYC).", "r²SCAN+rVV10 single point (20 atoms, 16 k-points): 13 s on 4 vCPUs (AMD EPYC).", "r²SCAN single point (20 atoms, 16 k-points): 13 s on 4 vCPUs (AMD EPYC).", "r²SCAN ΔSCF core-level binding energy from a ground state and a spin-polarised core-hole run (40 atoms, 8 k-points): 37 s on 16 vCPUs (Intel Xeon).", "Together these used 17 vCPU-hours."]}}